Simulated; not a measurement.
{"material": "amorphous Zn₅₉In₄₁ oxide", "family": "amorphous oxide semiconductors", "design": {"base": "Zn", "second": "In", "second_percent": 41, "third": null, "third_percent": 0, "fourth": null, "fourth_percent": 0}, "nominal_atomic_percent": {"In": 18.59, "O": 54.65, "Zn": 26.76}, "method": "One cell of this glass, which learned potentials quenched from the melt and DFT then relaxed. One cell's values scatter about the glass's. Springs kept the hot anions from pairing. So fast a quench leaves more disorder than a real glass has, and the composition may really crystallise or unmix. VASP then calculated the cells in r²SCAN+rVV10 at one k-point, without spin. A cell counts as relaxed if no force is over 0.15 eV/Å. A learned potential proposes how the ions follow a strain or a field, and directions in which it slides are pinned. That can leave one cell's modulus a fifth too high. The moduli are Voigt's averages, an upper bound. Neighbours are counted within 1.32 times the cation's usual distance to its three nearest anions, and their means are over the cations. The mean bond length averages each kind of bond's median. The formation energy is from the elements' crystals and molecules, whose runs had their own cutoff and k-meshes, with no correction. The electrons' responses are plain r²SCAN's. ε∞ is from our DFT code, by perturbation theory on a 3×3×3 mesh, with the cells as VASP had relaxed them. The ions' part of κ is VASP's, with Born charges from a finite field at one k-point. The spectrum is VASP's, of independent electrons on a 3×3×3 mesh, with the empty bands raised by HSE06's shift. Tauc's line is fitted where α is 30,000 to 200,000 per cm, and no gap is given where it ends well below the cells' lowest transitions. The index is at 633 nm, from our DFT code's ε∞, with that spectrum's dispersion.", "check_against_measurements": {"summary": "Against measurements on dense films and bulk glasses of oxides and oxynitrides, this method's mean error, and its root-mean-square error in a change, were: density 1% low and 5% (45 cases); Young's modulus 18% low and 21% (29 cases); index 1% high and 3% (34 cases); dielectric constant κ 3% low and 37% (76 cases); Tauc gap 13% low and 23% (31 cases, and 1 with no value). Over amorphous materials of all sorts, they were 1% high and 2% for 50 bond lengths, and 1% high and 13% for 53 coordination numbers. No formation energy or thermal conductivity was compared. Those cases had ε∞ from VASP's finite field at one k-point, so the index and κ with our DFT code's ε∞ haven't been compared with measurements.", "properties": {"density": {"bar": "met", "least_change_taken_as_resolved": "12%"}, "Young's modulus": {"bar": "missed, with an error in a change of 21% (23% among films), against a bar of 11% and 64% for predicting no change", "least_change_taken_as_resolved": "26%"}, "refractive index": {"bar": "missed, with an error in a change of 4.1% among films, against a bar of 3.5% and 19% for predicting no change", "least_change_taken_as_resolved": "7%"}, "dielectric constant κ": {"bar": "missed, with an error in a change of 37% (45% among films), against a bar of 15% and 90% for predicting no change", "least_change_taken_as_resolved": "57%"}, "mean bond length": {"bar": "missed, with an error in a change of 2.7% among films, against a bar of 2% and 22% for predicting no change", "least_change_taken_as_resolved": "4%"}, "mean coordination number": {"bar": "missed, with an error in a change of 13% (15% among films), against a bar of 10% and 69% for predicting no change", "least_change_taken_as_resolved": "17%"}}}, "atoms_in_the_cell": {"In": 18, "O": 53, "Zn": 26}, "density_g_per_cm3": 6.205, "youngs_modulus_gpa": 103.536, "mean_coordination": 4.773, "mean_bond_length_angstrom": 2.061, "formation_energy_ev_per_atom": -1.633, "static_dielectric_constant": 15.62, "refractive_index": 2.231, "bulk_modulus_gpa": 103.132, "shear_modulus_gpa": 38.845, "electronic_dielectric_constant": 4.528, "hse06_gap_between_levels_at_gamma_ev": 2.109, "failures": [], "structure_from_the_learned_potential": {"cubic_cell_side_angstrom": 10.785, "positions_angstrom": {"In": [[3.186, 9.987, 1.251], [7.583, 10.336, 9.219], [0.119, 2.148, 5.427], [8.234, 1.519, 3.504], [0.299, 0.038, 2.43], [10.193, 4.105, 2.616], [7.334, 4.208, 5.328], [0.622, 10.752, 9.053], [6.078, 9.127, 3.864], [6.611, 2.91, 8.727], [2.031, 2.513, 0.469], [9.909, 5.258, 7.704], [3.042, 5.402, 8.146], [1.28, 5.581, 4.855], [8.368, 6.835, 2.871], [4.123, 8.488, 6.846], [9.377, 1.633, 10.736], [4.667, 5.977, 4.134]], "O": [[8.043, 8.353, 4.753], [10.485, 6.195, 3.329], [4.932, 5.448, 2.106], [9.205, 0.883, 5.525], [3.401, 3.172, 2.108], [3.686, 1.789, 5.207], [10.382, 10.299, 0.377], [3.117, 5.153, 6.018], [7.008, 2.531, 6.673], [7.863, 5.462, 7.013], [9.217, 0.618, 8.649], [1.603, 9.062, 2.547], [6.856, 8.458, 2.103], [1.167, 4.666, 8.647], [8.423, 3.25, 9.714], [9.238, 7.782, 1.116], [6.947, 6.082, 4.316], [5.941, 3.095, 0.08], [4.912, 10.699, 0.22], [10.144, 3.261, 7.062], [6.593, 5.841, 10.174], [2.206, 9.06, 5.891], [0.493, 1.938, 9.947], [6.11, 0.864, 8.577], [2.058, 0.92, 1.743], [9.701, 6.117, 9.558], [2.471, 10.035, 9.903], [4.562, 7.965, 4.768], [7.106, 8.529, 9.851], [0.993, 3.609, 4.147], [6.517, 0.133, 4.894], [7.726, 0.373, 0.427], [2.819, 7.464, 8.157], [4.095, 8.063, 0.571], [3.217, 2.207, 9.524], [0.019, 8.836, 8.574], [3.463, 5.33, 10.328], [0.242, 6.463, 6.395], [5.351, 3.996, 4.569], [2.566, 6.298, 3.345], [8.912, 3.34, 4.303], [4.253, 10.153, 3.169], [9.109, 10.401, 3.101], [4.992, 4.242, 7.993], [8.418, 4.961, 1.84], [9.811, 2.059, 2.001], [1.196, 1.158, 7.234], [1.219, 0.782, 4.302], [6.292, 1.909, 2.712], [5.868, 7.452, 7.249], [1.024, 4.309, 1.115], [4.17, 10.546, 7.22], [1.233, 7.19, 0.287]], "Zn": [[4.024, 0.39, 9.194], [6.276, 5.908, 8.276], [2.51, 0.296, 6.062], [0.942, 7.254, 2.223], [5.325, 3.594, 2.475], [4.98, 6.338, 0.394], [6.045, 1.291, 0.841], [2.847, 5.082, 1.768], [7.293, 7.133, 6.001], [1.03, 8.053, 7.166], [2.654, 8.027, 10.012], [5.826, 8.941, 0.47], [7.558, 4.352, 0.31], [5.8, 0.743, 6.602], [10.554, 8.343, 10.462], [0.56, 5.463, 10.395], [4.316, 3.665, 10.045], [4.172, 3.485, 6.032], [4.962, 1.05, 3.92], [1.049, 2.794, 8.267], [2.825, 8.925, 4.051], [8.889, 9.93, 5.054], [8.793, 1.819, 7.216], [8.203, 7.001, 10.355], [2.437, 2.17, 3.508], [8.516, 9.589, 1.387]]}}, "structure_relaxed_by_dft": {"cubic_cell_side_angstrom": 10.729, "positions_angstrom": {"In": [[3.145, 9.924, 1.243], [7.559, 10.245, 9.167], [0.12, 2.162, 5.399], [8.16, 1.465, 3.52], [0.286, 0.053, 2.39], [10.122, 4.084, 2.613], [7.308, 4.175, 5.337], [0.613, 10.721, 8.983], [6.071, 9.074, 3.846], [6.577, 2.887, 8.678], [2.016, 2.542, 0.466], [9.858, 5.225, 7.702], [3.049, 5.388, 8.094], [1.267, 5.599, 4.813], [8.308, 6.809, 2.953], [4.108, 8.466, 6.796], [9.32, 1.644, 10.664], [4.655, 5.908, 4.179]], "O": [[8.055, 8.279, 4.76], [10.412, 6.156, 3.352], [4.924, 5.431, 2.141], [9.173, 0.865, 5.497], [3.357, 3.219, 2.081], [3.62, 1.768, 5.125], [10.313, 10.222, 0.318], [3.116, 5.13, 5.976], [6.959, 2.499, 6.633], [7.813, 5.424, 7.04], [9.16, 0.631, 8.61], [1.534, 9.008, 2.488], [6.862, 8.359, 2.107], [1.176, 4.648, 8.585], [8.377, 3.286, 9.659], [9.335, 7.71, 1.234], [6.904, 6.036, 4.372], [5.893, 3.041, 0.061], [4.868, 10.624, 0.199], [10.086, 3.256, 7.024], [6.556, 5.793, 10.183], [2.208, 8.955, 5.772], [0.49, 1.964, 9.891], [6.086, 0.828, 8.533], [2.055, 0.93, 1.711], [9.711, 6.199, 9.514], [2.447, 9.994, 9.818], [4.622, 7.897, 4.789], [7.228, 8.46, 9.944], [1.001, 3.618, 4.118], [6.495, 0.153, 4.832], [7.684, 0.379, 0.42], [2.807, 7.436, 8.084], [4.084, 8.025, 0.579], [3.173, 2.228, 9.425], [10.672, 8.861, 8.384], [3.415, 5.33, 10.285], [0.212, 6.42, 6.364], [5.335, 3.928, 4.569], [2.619, 6.392, 3.407], [8.858, 3.308, 4.277], [4.236, 10.028, 3.131], [9.058, 10.314, 3.069], [4.976, 4.235, 7.968], [8.368, 4.988, 1.823], [9.752, 2.045, 1.988], [1.211, 1.147, 7.166], [1.165, 0.781, 4.257], [6.243, 1.895, 2.692], [5.881, 7.518, 7.327], [1.001, 4.326, 1.141], [4.136, 10.519, 7.133], [1.232, 7.191, 0.22]], "Zn": [[3.999, 0.395, 9.109], [6.258, 5.913, 8.292], [2.46, 0.243, 5.923], [0.57, 7.362, 2.061], [5.276, 3.57, 2.487], [4.949, 6.301, 0.434], [5.996, 1.252, 0.849], [2.79, 5.164, 1.805], [7.268, 7.118, 6.047], [1.015, 8.035, 7.06], [2.673, 7.997, 9.933], [5.816, 8.892, 0.485], [7.449, 4.256, 0.389], [5.791, 0.731, 6.553], [10.458, 8.239, 10.214], [0.62, 5.44, 10.332], [4.281, 3.67, 10.009], [4.117, 3.425, 5.999], [4.893, 1.007, 3.867], [1.138, 2.773, 8.211], [2.797, 8.573, 3.926], [8.955, 9.837, 5.027], [8.749, 1.808, 7.176], [8.195, 6.84, 10.5], [2.399, 2.178, 3.466], [8.509, 9.513, 1.328]]}}, "run_times": ["r²SCAN response to a field in our DFT code, 4 runs (97 atoms): 29 to 43 s each on one H100."]}